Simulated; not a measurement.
{"material": "amorphous SiO₂/largely crystalline HfO₂ with an oxide layer of 75% Pm and 25% Lu", "family": "dipole layers between amorphous silica and largely crystalline hafnia", "design": {"dopant": "Pm", "codopant": "Lu", "share": 25}, "added_cations_1e14_per_cm2": {"Lu": 1.81, "Pm": 5.44}, "method": "Learned potentials made this structure. NEP89 quenched the two films, and PET-MAD relaxed them, and then, with every mass set to 25 u, melted the middle of the stack at 5000 K, held it at 3200 K for 4.5 ps, cooled it to 1400 K in 9 ps and then to 100 K, and relaxed it. r²SCAN in our DFT code at 500 eV (PAW, Γ point, dipole correction) then relaxed it for up to 12 steps, towards 0.12 eV/Å. Atoms tagged 0 stayed where the potentials put them, and those tagged 2 moved as one body. The undoped stacks' and crystalline oxides' values were calculated beforehand in our DFT code, with the same PAW files. A threshold shift is the vacuum step of a blank, which is the same stack with a layer of HfO₂, less this stack's. The learned potential is poor for open 4f shells, so it melted La in place of Pm, and only the DFT relaxation tells the two apart. There Pm is trivalent, with its 4f electrons held in the core, so their levels are left out of the gap.", "check_against_measurements": "This method missed its check: for six elements, differences between mean shifts were 0.32 V off, where 0.25 was allowed and predicting no change gives 0.44. That supports a large change's direction, and not its size. The other quantities are unchecked. No measured shift was compared for Lu. No measured shift was compared for Pm.", "limits": "There is no silicon channel, gate metal or fixed charge, and the layer was put at the interface by hand. The potentials have no explicit long-range electrostatics. PET-MAD's energies favour large dipoles more than r²SCAN's do, so it probably exaggerates differences between layers. The slab's free faces can set its gap. The melt's height is fixed by an assumed volume for each oxide, which the added thickness mostly repeats.", "note": "This is one small glass. Its step scatters from glass to glass by 0.6 to 1.2 V, depending on the layer, so only the mean of many is a prediction. A state's shares are as our DFT code divides it among the atoms, and another division would give other shares.", "caution": "Some of these results are doubtful; see the notes after them.", "zero_of_the_shifts": "The blank only adds HfO₂ to HfO₂, which should shift nothing, yet its vacuum step lies 0.26 ± 0.05 V from that of the stack with no layer, for an unknown cause. So the zero of these shifts is unsure by about that much, and those from the blank were mostly more negative than the measured ones.", "threshold_shift_of_all_cells_V": {"mean": -0.465, "standard_error": 0.071, "cells": 128, "mean_from_the_stack_with_no_layer": -0.201}, "r2SCAN": {"vacuum_step_hafnia_less_silica_eV": 0.066, "slab_gap_eV": 3.836, "highest_filled_state_shares": {"Si": 0.0, "O": 0.95, "Hf": 0.05, "Pm": 0.0, "Lu": 0.0}, "lowest_empty_state_shares": {"Si": 0.16, "O": 0.6, "Hf": 0.0, "Pm": 0.23, "Lu": 0.01}, "threshold_shift_V": -2.041, "largest_force_left_eV_per_angstrom": 0.089, "dopants": {"Lu": {"effective_coordination_number": 4.52, "oxygen_bond_angstrom": 2.194, "share_of_its_oxygens_on_Si": 0.56, "share_of_its_oxygens_on_Hf": 0.56}, "Pm": {"effective_coordination_number": 5.18, "oxygen_bond_angstrom": 2.359, "share_of_its_oxygens_on_Si": 0.58, "share_of_its_oxygens_on_Hf": 0.42}}, "Si_O_Si_bridges": 37, "oxygens_on_one_Si": 22, "O_O_bonds": 0}, "structure_from_the_learned_potentials": {"cell_angstrom": [10.5, 10.5, 29.0], "elements": "Si Si O O O Si O Si Si O O Si O O Si O O O O O O Si O O Si Si Si Si O O O Si O O O O Si O Si O O O O O Si O O O Si O O Si O Si O O Si O O O Si O Si O O O O O Si O Si O O O O Hf O Hf O Hf O O Hf O Hf Hf O O Hf O O O Hf O Hf O Hf O O O Hf O Hf O Hf Hf O Hf O O O O O O O O O O O O Hf O O O O Hf Hf O O Hf O O O Hf Hf Hf O Hf O O Hf O O O O Pm Pm Pm O O O O O O O O O O Lu Pm Pm O Lu Pm", "tags": "01101100010001111011011010111101100111011111110010010011101000001100010021211111222212222112121221111122111221211121212122121212122221222111221111111111111111111111", "positions_angstrom": [[5.265, 9.789, 6.089], [7.45, 5.85, 9.143], [2.37, 8.756, 16.419], [4.364, 3.748, 6.494], [8.547, 5.171, 10.189], [2.873, 8.001, 15.032], [2.082, 4.79, 7.145], [4.171, 7.804, 8.103], [0.012, 1.104, 6.816], [4.107, 1.629, 11.694], [4.382, 6.175, 7.822], [0.307, 8.926, 5.825], [2.952, 1.602, 7.299], [9.391, 5.329, 17.254], [10.487, 8.665, 14.172], [0.451, 4.7, 15.057], [6.802, 5.329, 12.831], [5.263, 8.869, 7.467], [6.28, 0.536, 12.744], [0.352, 2.221, 13.397], [6.665, 4.502, 8.615], [3.19, 8.098, 11.038], [1.816, 2.934, 9.026], [0.81, 10.486, 5.928], [9.693, 2.236, 12.216], [8.231, 9.89, 6.062], [1.241, 0.922, 13.827], [8.179, 4.618, 13.32], [1.644, 8.363, 10.791], [10.199, 3.281, 11.024], [0.596, 0.721, 8.314], [5.652, 1.897, 12.215], [3.617, 6.585, 15.171], [3.448, 6.298, 5.454], [4.139, 8.991, 5.163], [1.477, 7.842, 14.134], [3.158, 0.378, 11.41], [8.255, 2.697, 9.236], [2.056, 1.378, 8.632], [3.895, 9.473, 11.619], [9.244, 8.334, 9.664], [2.372, 1.253, 14.949], [6.523, 6.701, 10.122], [5.494, 3.053, 13.33], [9.365, 3.845, 9.756], [5.069, 1.181, 15.472], [1.498, 8.148, 5.034], [10.365, 4.466, 8.621], [9.614, 4.481, 15.897], [6.758, 9.815, 5.403], [2.825, 8.132, 7.244], [6.616, 3.002, 9.262], [8.307, 6.558, 7.914], [2.994, 7.885, 5.637], [4.019, 7.942, 9.654], [2.63, 0.518, 9.858], [2.01, 3.342, 19.227], [8.932, 0.849, 6.453], [0.344, 10.231, 14.415], [9.318, 9.075, 5.136], [3.603, 5.219, 6.714], [0.397, 2.699, 6.706], [4.455, 2.186, 7.101], [5.073, 0.924, 6.264], [4.403, 5.309, 18.09], [8.414, 3.036, 12.895], [5.297, 2.321, 8.5], [10.45, 8.149, 7.243], [1.056, 3.74, 7.815], [3.412, 6.781, 11.934], [9.045, 8.014, 8.073], [8.076, 9.159, 7.495], [2.064, 5.773, 23.906], [2.093, 9.882, 20.274], [9.06, 5.773, 23.903], [0.18, 0.481, 19.869], [3.871, 7.77, 18.432], [6.183, 9.874, 14.493], [3.045, 4.289, 13.058], [7.349, 0.83, 19.749], [9.053, 2.964, 23.962], [2.059, 0.522, 23.912], [0.311, 1.814, 23.54], [0.315, 0.561, 21.957], [7.343, 6.176, 19.837], [9.066, 9.652, 22.443], [9.065, 0.524, 23.914], [0.31, 3.287, 22.154], [3.812, 7.063, 23.539], [7.28, 10.018, 18.327], [5.486, 1.979, 19.866], [5.562, 8.213, 23.966], [5.616, 8.832, 18.564], [5.557, 0.522, 23.899], [2.012, 8.56, 18.572], [7.32, 0.556, 21.956], [2.063, 4.4, 22.435], [9.079, 4.656, 20.242], [5.457, 10.018, 20.262], [3.723, 10.412, 18.184], [5.467, 3.591, 18.523], [9.099, 7.138, 19.711], [9.057, 4.398, 22.437], [7.298, 5.809, 21.957], [3.957, 6.22, 19.849], [3.749, 0.95, 19.894], [5.349, 9.133, 16.441], [5.555, 4.403, 22.439], [2.064, 2.965, 23.963], [5.59, 3.764, 16.345], [2.062, 8.215, 23.965], [2.032, 7.089, 20.08], [9.58, 8.039, 15.294], [3.387, 2.819, 18.46], [7.316, 8.533, 22.154], [6.929, 7.346, 17.944], [5.557, 5.771, 23.917], [7.185, 4.749, 18.417], [3.8, 0.554, 21.951], [5.486, 4.688, 20.325], [5.563, 9.644, 22.436], [5.554, 2.963, 23.963], [3.781, 9.238, 14.429], [3.813, 8.529, 22.146], [9.23, 1.874, 19.54], [3.807, 1.814, 23.533], [3.698, 10.404, 16.149], [3.809, 3.277, 22.138], [6.712, 8.112, 13.857], [7.311, 7.062, 23.541], [0.315, 8.533, 22.144], [0.316, 5.81, 21.952], [7.304, 3.283, 22.144], [8.909, 3.582, 18.443], [0.315, 7.067, 23.535], [2.064, 9.651, 22.437], [3.816, 5.806, 21.955], [0.294, 6.006, 19.656], [0.643, 3.944, 18.593], [9.008, 9.976, 20.365], [7.308, 1.816, 23.535], [9.067, 8.213, 23.966], [1.772, 1.92, 20.002], [7.666, 0.244, 15.333], [8.182, 4.607, 14.97], [9.122, 8.426, 17.514], [1.206, 5.631, 13.104], [5.707, 6.241, 16.271], [0.627, 7.211, 18.06], [9.337, 5.613, 12.804], [6.208, 2.783, 10.849], [0.448, 9.938, 18.212], [9.926, 8.498, 12.645], [5.68, 7.327, 20.141], [7.193, 2.277, 18.057], [1.829, 0.413, 12.357], [2.33, 4.57, 20.256], [9.49, 0.801, 11.588], [10.47, 9.556, 10.858], [3.746, 3.254, 14.946], [4.796, 4.958, 11.745], [9.277, 2.946, 16.466], [7.213, 2.207, 15.876], [7.823, 7.426, 12.03]]}, "structure_after_r2SCAN": {"cell_angstrom": [10.5, 10.5, 29.0], "elements": "Si Si O O O Si O Si Si O O Si O O Si O O O O O O Si O O Si Si Si Si O O O Si O O O O Si O Si O O O O O Si O O O Si O O Si O Si O O Si O O O Si O Si O O O O O Si O Si O O O O Hf O Hf O Hf O O Hf O Hf Hf O O Hf O O O Hf O Hf O Hf O O O Hf O Hf O Hf Hf O Hf O O O O O O O O O O O O Hf O O O O Hf Hf O O Hf O O O Hf Hf Hf O Hf O O Hf O O O O Pm Pm Pm O O O O O O O O O O Lu Pm Pm O Lu Pm", "tags": "01101100010001111011011010111101100111011111110010010011101000001100010021211111222212222112121221111122111221211121212122121212122221222111221111111111111111111111", "positions_angstrom": [[5.265, 9.789, 6.089], [7.437, 5.848, 9.135], [2.723, 8.953, 16.115], [4.364, 3.748, 6.494], [8.538, 5.177, 10.165], [3.208, 8.192, 14.74], [2.082, 4.79, 7.145], [4.171, 7.804, 8.103], [0.012, 1.104, 6.816], [4.132, 1.746, 11.662], [4.382, 6.175, 7.822], [0.307, 8.926, 5.825], [2.952, 1.602, 7.299], [9.846, 5.646, 17.174], [10.714, 8.793, 14.073], [0.837, 5.058, 14.918], [7.092, 5.546, 12.827], [5.263, 8.869, 7.467], [6.413, 0.747, 12.52], [0.519, 2.356, 13.365], [6.665, 4.502, 8.615], [3.255, 8.188, 11.002], [1.806, 2.929, 9.024], [0.81, 10.486, 5.928], [9.782, 2.349, 12.285], [8.231, 9.89, 6.062], [1.412, 1.06, 13.764], [8.503, 4.898, 13.287], [1.708, 8.427, 10.735], [10.19, 3.329, 11.016], [0.596, 0.721, 8.314], [5.671, 2.086, 12.136], [4.047, 6.828, 14.853], [3.448, 6.298, 5.454], [4.139, 8.991, 5.163], [1.728, 7.989, 13.945], [3.241, 0.461, 11.37], [8.249, 2.693, 9.218], [2.056, 1.378, 8.632], [3.99, 9.565, 11.506], [9.289, 8.378, 9.659], [2.62, 1.462, 14.767], [6.563, 6.725, 10.134], [5.603, 3.26, 13.226], [9.353, 3.846, 9.748], [5.37, 1.431, 15.217], [1.498, 8.148, 5.034], [10.365, 4.466, 8.621], [9.992, 4.906, 15.745], [6.758, 9.815, 5.403], [2.825, 8.132, 7.244], [6.615, 3.024, 9.235], [8.307, 6.558, 7.914], [2.994, 7.885, 5.637], [4.076, 7.964, 9.635], [2.66, 0.534, 9.831], [2.383, 3.604, 18.763], [8.932, 0.849, 6.453], [0.571, 10.352, 14.388], [9.318, 9.075, 5.136], [3.603, 5.219, 6.714], [0.397, 2.699, 6.706], [4.455, 2.186, 7.101], [5.073, 0.924, 6.264], [4.791, 5.646, 17.673], [8.605, 3.24, 13.1], [5.297, 2.321, 8.5], [10.45, 8.149, 7.243], [1.056, 3.74, 7.815], [3.508, 6.885, 11.898], [9.045, 8.014, 8.073], [8.076, 9.159, 7.495], [2.4, 6.057, 23.492], [2.406, 10.155, 19.886], [9.395, 6.057, 23.489], [0.513, 0.796, 19.475], [4.176, 8.084, 18.126], [6.51, 10.048, 14.218], [3.256, 4.46, 13.033], [7.64, 1.084, 19.364], [9.389, 3.247, 23.548], [2.394, 0.806, 23.498], [0.646, 2.098, 23.126], [0.65, 0.845, 21.543], [7.646, 6.425, 19.416], [9.402, 9.936, 22.029], [9.4, 0.808, 23.5], [0.646, 3.571, 21.74], [4.148, 7.346, 23.125], [7.607, 10.278, 17.941], [5.756, 2.272, 19.448], [5.897, 8.496, 23.552], [5.951, 9.061, 18.176], [5.893, 0.806, 23.485], [2.306, 8.841, 18.21], [7.655, 0.839, 21.542], [2.398, 4.684, 22.021], [9.354, 4.942, 19.846], [5.808, 10.298, 19.859], [4.052, 10.661, 17.811], [5.78, 3.877, 18.116], [9.387, 7.436, 19.325], [9.393, 4.682, 22.023], [7.633, 6.093, 21.542], [4.257, 6.498, 19.444], [4.086, 1.184, 19.51], [5.681, 9.344, 16.066], [5.89, 4.686, 22.025], [2.4, 3.248, 23.549], [5.921, 4.055, 15.943], [2.398, 8.499, 23.55], [2.301, 7.296, 19.625], [9.799, 8.164, 15.18], [3.67, 3.155, 17.819], [7.652, 8.817, 21.74], [7.276, 7.605, 17.533], [5.893, 6.054, 23.503], [7.501, 5.011, 17.953], [4.135, 0.837, 21.537], [5.842, 4.966, 19.902], [5.898, 9.928, 22.021], [5.89, 3.247, 23.549], [4.046, 9.462, 14.103], [4.148, 8.813, 21.732], [9.513, 2.149, 19.241], [4.142, 2.097, 23.118], [4.0, 10.63, 15.814], [4.144, 3.561, 21.724], [7.04, 8.327, 13.498], [7.647, 7.346, 23.126], [0.65, 8.817, 21.73], [0.652, 6.094, 21.538], [7.64, 3.567, 21.73], [9.191, 3.796, 18.123], [0.65, 7.35, 23.12], [2.399, 9.934, 22.023], [4.152, 6.09, 21.541], [0.533, 6.27, 19.127], [0.954, 4.118, 18.227], [9.36, 10.239, 19.933], [7.643, 2.1, 23.121], [9.402, 8.496, 23.552], [2.193, 2.188, 19.566], [7.994, 0.494, 14.967], [8.569, 5.249, 14.886], [9.415, 8.772, 17.326], [1.524, 5.838, 12.962], [6.15, 6.425, 15.907], [0.882, 7.586, 17.651], [9.667, 5.733, 12.555], [6.188, 3.002, 10.809], [0.756, 10.274, 17.815], [10.088, 8.662, 12.56], [6.018, 7.599, 19.746], [7.5, 2.517, 17.692], [1.892, 0.488, 12.274], [2.777, 4.793, 19.797], [9.536, 0.914, 11.67], [10.589, 9.736, 10.806], [3.962, 3.444, 14.905], [5.064, 5.196, 11.884], [9.553, 3.343, 16.128], [7.496, 2.449, 15.484], [8.163, 7.458, 11.826]]}, "notes_on_the_results": {"known_limit": "Where our DFT code holds a lanthanide's 4f shell in the core, it uses pslibrary's PAW files with an added f projector. That projector was set by agreement with VASP, so a repeat in VASP isn't wholly independent. "}, "run_times": ["melt and quench of 2 cells with the learned potential PET-MAD, 64 runs (164 atoms): 3,929 to 6,379 s each on 4 vCPUs (AMD EPYC).", "r²SCAN relaxation in our DFT code, 128 runs (164 atoms): 197 to 1,053 s each on 16 vCPUs (AMD EPYC, Intel Xeon).", "HSE06 single point in our DFT code, 4 runs (164 atoms): 778 to 956 s each on 16 vCPUs (AMD EPYC, Intel Xeon)."]}